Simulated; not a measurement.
{"formula": "Bi3GaS6", "space_group": "Cmc2_1", "property": "self-trapping of a carrier as a small polaron", "of": {"carrier": "electron"}, "method": {"name": "r²SCAN+rVV10 supercell at one k-point, searched from several distortions in PBEsol, with the carrier's self-interaction avoided by taking its energy from an orbital of the distorted, neutral cell and its forces from a run with a twentieth of it", "program": "VASP 6.6.1, with our DFT code for the permittivities", "known_error": "In 34 cases in oxides and halides, of which only three were free holes, it agreed with measurement on whether a carrier traps itself."}, "notes": ["A starting distortion around a single atom was calculated for Bi, and for no other element.", "Only a few of the crystal's bonds and sites were distorted, so a trap elsewhere isn't ruled out.", "The values leave out spin–orbit coupling.", "The remaining notes are on the crystal's structure and ground state.", "Without spin–orbit coupling, the gap in r²SCAN+rVV10 of a compound of Pb, Bi or Po can be far wider than the real one, as it is in PbTe and Bi₂Te₃.", "With spin–orbit coupling a gap in r²SCAN+rVV10 is usually too narrow, so it needn't be nearer the real one than the gap without."], "structure": {"cell": {"a": 10.984, "b": 13.597, "c": 6.538}, "sites": [["Bi", "4a", 0, 0.1019, 0], ["Bi", "8b", 0.1861, 0.3959, 0.0706], ["Ga", "4a", 0, 0.3022, 0.6146], ["S", "4a", 0, 0.2798, 0.2744], ["S", "4a", 0, 0.4553, 0.7572], ["S", "8b", 0.1608, 0.028, 0.2877], ["S", "8b", 0.1639, 0.2353, 0.7826]], "relaxed_in": "r²SCAN+rVV10", "starting_structure": "a calculated one from the Alexandria database"}, "values": {"trapping_energy_eV": 0.0}, "ground_state": {"method": "r²SCAN+rVV10", "program": "our DFT code", "energy_above_hull_meV_per_atom": 34, "magnetic_order": "none"}, "notes_on_the_results": {"notes": ["The supercell has 60 atoms, and its images lie 10.9 Å apart. In that cell, at one mean-value k-point, away from Γ, VASP relaxed four starting distortions with PBEsol, in which none bound the electron, and then the likeliest of them with r²SCAN+rVV10. In r²SCAN+rVV10, at that k-point, the undistorted cell's lowest empty orbital is 63% on Bi, 31% on S and 6% on Ga, counting only what lies within spheres about the atoms, which would miss much of it if it is s-like.", "No self-trapped electron was found. From the likeliest starting structure it spread too far to count as localised in both functionals, even when the forces that it exerts on the atoms were artificially increased. So the trapping energy is given as 0. A large polaron, wider than the cell, isn't ruled out."]}, "run_times": {"this_property": ["Our DFT code, r²SCAN single point, 2 runs (20 atoms): 16 s (24 k-points) and 53 s (90 k-points) on 4 vCPUs (AMD EPYC).", "Our DFT code, r²SCAN single point with band energies, 2 runs (20 atoms, 24 k-points): 20 s (bands at 36 k-points) and 21 s (bands at 50 k-points) on 16 vCPUs (AMD EPYC).", "Our DFT code, r²SCAN single point with band energies (20 atoms, 24 k-points, bands at 7 k-points): 23 s on 4 vCPUs (AMD EPYC).", "Our DFT code, r²SCAN DFPT Γ-point phonons, permittivity and Born charges with their ground state (20 atoms, 36 k-points, further k-points of its own for the field's response): 2.5 min on 16 vCPUs (Intel Xeon).", "Our DFT code, r²SCAN DFPT Γ-point phonons with their ground state (20 atoms, 120 k-points): 8.0 min on 16 vCPUs (Intel Xeon)."]}}